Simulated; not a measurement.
{"formula": "RbCoBr4", "space_group": "I4_1/amd", "property": "refractive index and optical absorption", "method": {"name": "r²SCAN+U+rVV10 by independent particles, moved to HSE06's gap, without excitons, local fields, phonons or spin–orbit coupling", "program": "dft", "known_error": "We have no test on magnets, and in our tests on 54 other crystals with direct gaps over 1.2 eV, it missed the refractive index measured below the gap by 3% on average."}, "notes": ["In a magnet one shift for all transitions is crude, and those within an ion's own shell, which colour many such crystals, are missing. Its magnetic order, with its orbitals, has less symmetry than the given structure, and so adds to any difference between polarisations. Domains, or warmth, would average that part out.", "The onsets share the error of HSE06's gap. In our tests on 44 magnetic insulators of 3d metals, HSE06 missed the measured gap, mostly an edge of absorption, by 0.7 eV on average, and was usually too wide.", "Coordinates of k are in the reciprocal axes of the conventional cell.", "The remaining notes are on the crystal's structure and ground state.", "In our tests on five chlorides and bromides, the gap in r²SCAN with a U was up to 1.5 eV too narrow.", "r²SCAN+U+rVV10 can choose the wrong magnetic order, or give one to a crystal that really has none."], "structure": {"origin_choice": 2, "cell": {"a": 10.496, "c": 8.335}, "sites": [["Rb", "4a", 0, 0.75, 0.125], ["Co", "4b", 0, 0.25, 0.375], ["Br", "16h", 0, 0.0666, 0.2191]], "relaxed_in": "r²SCAN+U+rVV10 (U = 2.3 eV on Co)", "starting_structure": "a calculated one from the Alexandria database"}, "values": {"refractive_index_at_long_wavelengths": 1.85, "electronic_permittivity": 3.43, "refractive_index_at_589_nm": 2.27, "refractive_index_at_589_nm_by_polarisation": {"across c": 2.11, "along c": 2.55}, "birefringence_at_long_wavelengths": 0.092, "birefringence_at_589_nm": 0.433, "abbe_number": null, "onset_of_direct_absorption_at_1_per_μm_eV": 2.26, "onset_above_band_gap_eV": 0.01, "onset_of_direct_absorption_at_10_per_μm_eV": 2.26, "direct_absorption_at_589_nm_per_μm": 0, "efficiency_of_an_ideal_solar_cell_0.5_μm_thick_by_direct_absorption_percent": 17.1}, "ground_state": {"method": "r²SCAN+U+rVV10", "program": "dft", "energy_above_hull_meV_per_atom": 164, "magnetic_order": "antiferromagnetic"}, "notes_on_the_results": {"notes": ["Every transition is moved up by 1.05 eV, which makes the least direct gap 2.26 eV, as in HSE06. That is also its band gap, to within 0.02 eV.", "The transition across r²SCAN+U+rVV10's least direct gap, at a point near k = (0.5, 0.47, 0.5), is weak: its Kane energy 2|p|²/m is 0.10 eV, as a mean over polarisations (0.00 across c and 0.31 along c). No transition at that point up to 3.0 eV higher has a mean Kane energy of 1 eV. But absorption is strong just above that gap, so the transition across the least direct gap doesn't describe the edge.", "The polarisations' onsets lie close together: their spread, from where one reaches 1 per μm to where all do, is 0.04 eV.", "Up to 9 eV, the mean ε₂, smoothed by 0.1 eV, has 7 peaks, of which the lowest in energy and the most prominent are 3.6 at 2.5 eV, 2.0 at 3.7 eV, 1.9 at 5.5 eV and 1.4 at 6.8 eV.", "The mean index doesn't rise from 656 nm to 486, where it is 2.08 and 1.84, so it has no Abbe number.", "Sunlight (AM1.5G) offers 9.8 mA/cm² above the band gap of 2.25 eV, of which a film 500 nm thick on a mirror, with no reflection at its front, absorbs 9.5. With only the radiative loss of a perfect absorber with that gap, a film's efficiency would be 17.1%."]}, "run_times": {"this_property": ["HSE06 single point with band energies (12 atoms, 3×3×3 k-mesh, bands at 7 k-points, spin-polarised): 87 s on 16 vCPUs (Intel Xeon).", "r²SCAN+U+rVV10 single point with independent-particle optics (12 atoms, 96 k-points, 48-point k-mesh for the optics, 142 bands, k·p interpolation between the k-points, spin-polarised): 56 s on 16 vCPUs (Intel Xeon).", "r²SCAN+U+rVV10 single point with independent-particle optics (12 atoms, 96 k-points, 1 k-point for the optics, 32 empty bands, spin-polarised): 71 s on 16 vCPUs (Intel Xeon).", "Together these used 57 vCPU-minutes."]}}